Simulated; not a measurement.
{"formula": "TlCdGaF6", "space_group": "Imma", "property": "Bader charges", "method": {"name": "r²SCAN, with Bader's analysis of the density", "program": "our DFT code", "known_error": "In our tests on over 100 crystals, our DFT code's and VASP's mean charges of an element differed by 0.01 e in the median, and by about 0.3 e at most, in perchlorates, where our DFT code's match a calculation with all the electrons."}, "notes": ["A Bader charge is not an oxidation state: in a salt it's usually smaller, and in an alloy it also counts how the atoms share the space.", "Our own script averages the atoms' charges, and gives any maximum of the density on a bond between two like atoms of a non-metal or metalloid to those atoms.", "The values leave out spin–orbit coupling.", "The remaining notes are on the crystal's structure and ground state.", "Without spin–orbit coupling, the gap in r²SCAN of a halide of Tl or Pb is typically about 10% too narrow."], "structure": {"cell": {"a": 7.425, "b": 7.407, "c": 10.043}, "sites": [["Tl", "4e", 0, 0.25, 0.6497], ["Cd", "4c", 0.25, 0.25, 0.25], ["Ga", "4a", 0, 0, 0], ["F", "4e", 0, 0.25, 0.0381], ["F", "4e", 0, 0.25, 0.3581], ["F", "16j", 0.1779, 0.0168, 0.8684]], "relaxed_in": "r²SCAN", "starting_structure": "a calculated one from the Alexandria database"}, "values": {"mean_charges_e": {"Tl": 0.92, "Cd": 1.52, "Ga": 2.2, "F": -0.77}, "mean_basin_volumes_Å3": {"Tl": 31.3, "Cd": 14.4, "Ga": 6.3, "F": 14.3}}, "ground_state": {"method": "r²SCAN", "program": "our DFT code", "energy_above_hull_meV_per_atom": 27, "magnetic_order": "none"}, "run_times": {"this_property": ["Our DFT code, r²SCAN single point with Bader charges (18 atoms, 5×5×5 k-mesh): 33 s on 4 vCPUs (Intel Xeon)."]}}